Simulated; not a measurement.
{"pair": "Na–Kr", "atomic_numbers": [11, 36], "series": ["Short-range repulsion between Na and another atom", "Short-range repulsion between Kr and another atom"], "about": "The energy of two neutral atoms as they're pushed together, over that of the separate atoms in the same method. It sets how an ion scatters and slows in plasma etching, sputtering and implantation. Each value is that of the lowest electronic state found with the nuclei at rest. A real collision can be too fast to stay in that state, and can eject electrons, and in a solid the neighbours change the last few eV.", "method": "All-electron calculations in PySCF, spin-unrestricted, with scalar relativity (spin-free X2C), Gaussian nuclei, density fitting and no spin–orbit coupling. The basis is Dyall's uncontracted all-electron triple-zeta one, to which we added even-tempered diffuse functions, and d and f functions in its gaps. It has no counterpoise correction. Of the functionals, r²SCAN is the main one, and only ωB97M-V has a term for dispersion.", "search": "At each distance r²SCAN searched the spins and the numbers of filled σ, π, δ and φ orbitals, in the like double-zeta basis, with real orbitals and the symmetry C2v. It moved one electron at a time, tried the neighbouring distances' configurations and orbitals, and tried opposite spins on the two atoms. The other methods ranked up to twelve of its configurations within 2 eV of its lowest, in that basis. Its own lowest few and each of theirs were then run in the triple-zeta basis, where each method gives its lowest. They all start from r²SCAN's orbitals, so they can miss a state that it puts higher or lacks, as where Hartree–Fock would part the two spins further, or slide into another of the same symmetry. No solution's stability was tested, so one may be a saddle point, and too high. For each free atom, up to eight within 2 eV were run in every method. A d-block atom was also run from every high-spin filling of its s and d orbitals, and of their hybrids. Under about 100 eV, Hartree–Fock then made a like search of its own for the pair, and gives the lower of its two results. MP2 and CCSD(T) weren't run on that search's states.", "correlated_methods": "CCSD(T) is unrestricted MP2 in the triple-zeta basis, plus the difference between CCSD(T) and MP2 in the double-zeta one, without its highest empty orbitals. For the pair it's the lowest over the configurations that are lowest in r²SCAN, ωB97M-V or MP2. A run with an amplitude over 0.6 has broken down, and isn't counted, for the pair or for an atom. CCSD(T) also needs the same Hartree–Fock determinant in both bases. So under 100 eV it isn't given where a jump in the difference between their MP2 correlation energies suggests otherwise, as at about 0.2% of points. MP2 and CCSD(T) correlate the outer 35 of the 47 electrons, and are given only at distances where a gap still lies between those and the rest. In MP2 tests of four heavy pairs that freeze shallow shells, that raised the repulsion by up to 4% at 20 to 110 eV, and by up to 16% at a few eV.", "formulas": "ZBL, Kr–C and Molière aren't calculations of this pair. They're the general screened Coulomb formulas that simulators of sputtering and implantation use, with the last two on Firsov's screening length, as in SDTrimSP's manual (Mutzke et al., report IPP 2019-02).", "numerical_checks": "A sample of 89 pairs was searched again, about twice as widely. Atoms with open d shells are the hardest to search, and there is one such atom in 39 of those pairs, and two in 14. Of the sample's 1845 distances, the second search was over 0.05 eV lower at 5 (at worst by 0.08 eV, for Mg–La at 2.2 Å, or 4% of its energy of 2.11 eV), and the first at 4 (at worst by 0.12 eV, for Br–Zr at 2 Å, or 7.1% of its energy of -1.67 eV). At 24 test geometries of 12 pairs, a much finer grid, exact integrals on the same density, and dropping fewer nearly dependent functions each moved r²SCAN's repulsion by at most 0.004 eV, and at most 0.7%.", "lab_check": "This sort of pair hasn't been checked against measurements, which we have only for pairs of noble gases. Pairs of noble gases missed our check against 26 curves of 14 pairs, which were fitted to the scattering of fast beams between 1954 and 1974, and mostly come from one review (Leonas, Sov. Phys. Usp. 15, 266 (1973)). At the middles of those curves, from 0.4 to 78 eV, r²SCAN's closest approach is off by a mean 5.4% (the mark was 5%, the signed mean is +3.7% and the worst 13%), CCSD(T)'s by 5.4% and the ZBL formula's by 9.7%. In its changes between pairs, of a mean 0.61 Å, r²SCAN is off by 21% (the mark was a third), with the right sign in 219 of the 222 over 0.1 Å.", "free_atoms_in_r²SCAN": {"Na": {"spin": 1, "highest_filled_level_eV": -3.11}, "Kr": {"spin": 0, "highest_filled_level_eV": -9.65}}, "energies_eV": [{"distance_Å": 0.2, "r²SCAN": 7614.4, "LDA": 7599.7, "PBE0": 7612.1, "ωB97M-V": 7615.6, "Hartree–Fock": 7624.0, "MP2": 7617.5, "CCSD(T)": 7618.1, "ZBL": 7484.3, "Kr–C": 7528.1, "Molière": 7283.2}, {"distance_Å": 0.25, "r²SCAN": 4793.9, "LDA": 4782.4, "PBE0": 4792.4, "ωB97M-V": 4795.5, "Hartree–Fock": 4802.5, "MP2": 4796.6, "CCSD(T)": 4797.2, "ZBL": 4660.7, "Kr–C": 4741.2, "Molière": 4666.1}, {"distance_Å": 0.3, "r²SCAN": 3144.3, "LDA": 3134.6, "PBE0": 3143.0, "ωB97M-V": 3145.3, "Hartree–Fock": 3151.6, "MP2": 3145.7, "CCSD(T)": 3146.0, "ZBL": 3068.8, "Kr–C": 3158.6, "Molière": 3190.0}, {"distance_Å": 0.35, "r²SCAN": 2140.0, "LDA": 2131.4, "PBE0": 2138.5, "ωB97M-V": 2140.4, "Hartree–Fock": 2145.2, "MP2": 2140.7, "CCSD(T)": 2140.7, "ZBL": 2105.6, "Kr–C": 2189.3, "Molière": 2283.2}, {"distance_Å": 0.4, "r²SCAN": 1510.9, "LDA": 1503.3, "PBE0": 1509.6, "ωB97M-V": 1511.3, "Hartree–Fock": 1515.1, "MP2": 1511.4, "CCSD(T)": 1511.3, "ZBL": 1492.0, "Kr–C": 1563.4, "Molière": 1689.2}, {"distance_Å": 0.45, "r²SCAN": 1104.7, "LDA": 1097.8, "PBE0": 1103.5, "ωB97M-V": 1105.1, "Hartree–Fock": 1108.7, "MP2": 1105.2, "CCSD(T)": 1105.1, "ZBL": 1085.1, "Kr–C": 1143.3, "Molière": 1280.6}, {"distance_Å": 0.5, "r²SCAN": 831.5, "LDA": 825.3, "PBE0": 830.6, "ωB97M-V": 831.9, "Hartree–Fock": 835.8, "MP2": 832.1, "CCSD(T)": 832.2, "ZBL": 806.2, "Kr–C": 852.5, "Molière": 988.8}, {"distance_Å": 0.6, "r²SCAN": 489.4, "LDA": 484.6, "PBE0": 488.9, "ωB97M-V": 489.9, "Hartree–Fock": 493.7, "MP2": 489.9, "CCSD(T)": 490.1, "ZBL": 468.3, "Kr–C": 496.9, "Molière": 612.8}, {"distance_Å": 0.7, "r²SCAN": 289.2, "LDA": 285.8, "PBE0": 288.8, "ωB97M-V": 289.5, "Hartree–Fock": 291.4, "MP2": 289.0, "CCSD(T)": 289.1, "ZBL": 286.5, "Kr–C": 304.4, "Molière": 393.4}, {"distance_Å": 0.8, "r²SCAN": 176.0, "LDA": 173.4, "PBE0": 175.7, "ωB97M-V": 176.3, "Hartree–Fock": 177.6, "MP2": 175.9, "CCSD(T)": 175.8, "ZBL": 182.1, "Kr–C": 193.8, "Molière": 258.7}, {"distance_Å": 0.9, "r²SCAN": 112.8, "LDA": 110.7, "PBE0": 112.6, "ωB97M-V": 113.0, "Hartree–Fock": 114.2, "MP2": 112.8, "CCSD(T)": 112.7, "ZBL": 119.3, "Kr–C": 127.1, "Molière": 173.0}, {"distance_Å": 1.0, "r²SCAN": 76.2, "LDA": 74.34, "PBE0": 76.03, "ωB97M-V": 76.34, "Hartree–Fock": 77.47, "MP2": 76.21, "CCSD(T)": 76.18, "ZBL": 79.97, "Kr–C": 85.28, "Molière": 117.2}, {"distance_Å": 1.1, "r²SCAN": 53.65, "LDA": 52.01, "PBE0": 53.49, "ωB97M-V": 53.73, "Hartree–Fock": 54.88, "MP2": 53.71, "CCSD(T)": 53.69, "ZBL": 54.71, "Kr–C": 58.3, "Molière": 80.23}, {"distance_Å": 1.2, "r²SCAN": 38.66, "LDA": 37.2, "PBE0": 38.51, "ωB97M-V": 38.7, "Hartree–Fock": 39.83, "MP2": 38.72, "CCSD(T)": 38.72, "ZBL": 38.09, "Kr–C": 40.43, "Molière": 55.38}, {"distance_Å": 1.3, "r²SCAN": 27.96, "LDA": 26.67, "PBE0": 27.82, "ωB97M-V": 27.99, "Hartree–Fock": 29.04, "MP2": 27.99, "CCSD(T)": 28.02, "ZBL": 26.92, "Kr–C": 28.36, "Molière": 38.5}, {"distance_Å": 1.4, "r²SCAN": 20.08, "LDA": 18.95, "PBE0": 19.96, "ωB97M-V": 20.11, "Hartree–Fock": 21.02, "MP2": 20.06, "CCSD(T)": 20.12, "ZBL": 19.3, "Kr–C": 20.08, "Molière": 26.93}, {"distance_Å": 1.5, "r²SCAN": 14.29, "LDA": 13.32, "PBE0": 14.19, "ωB97M-V": 14.32, "Hartree–Fock": 15.08, "MP2": 14.24, "CCSD(T)": 14.29, "ZBL": 14.02, "Kr–C": 14.32, "Molière": 18.93}, {"distance_Å": 1.6, "r²SCAN": 10.08, "LDA": 9.277, "PBE0": 10.02, "ωB97M-V": 10.12, "Hartree–Fock": 10.74, "MP2": 10.03, "CCSD(T)": 10.07, "ZBL": 10.3, "Kr–C": 10.28, "Molière": 13.36}, {"distance_Å": 1.8, "r²SCAN": 4.955, "LDA": 4.407, "PBE0": 4.935, "ωB97M-V": 5.014, "Hartree–Fock": 5.407, "MP2": 4.914, "CCSD(T)": 4.94, "ZBL": 5.75, "Kr–C": 5.375, "Molière": 6.737}, {"distance_Å": 2.0, "r²SCAN": 2.431, "LDA": 2.058, "PBE0": 2.439, "ωB97M-V": 2.501, "Hartree–Fock": 2.753, "MP2": 2.414, "CCSD(T)": 2.426, "ZBL": 3.333, "Kr–C": 2.853, "Molière": 3.439}, {"distance_Å": 2.2, "r²SCAN": 1.212, "LDA": 0.952, "PBE0": 1.232, "ωB97M-V": 1.284, "Hartree–Fock": 1.454, "MP2": 1.217, "CCSD(T)": 1.219, "ZBL": 1.994, "Kr–C": 1.531, "Molière": 1.773}, {"distance_Å": 2.4, "r²SCAN": 0.626, "LDA": 0.435, "PBE0": 0.648, "ωB97M-V": 0.694, "Hartree–Fock": 0.82, "MP2": 0.645, "CCSD(T)": 0.642, "ZBL": 1.225, "Kr–C": 0.829, "Molière": 0.922}, {"distance_Å": 2.6, "r²SCAN": 0.341, "LDA": 0.193, "PBE0": 0.362, "ωB97M-V": 0.403, "Hartree–Fock": 0.503, "MP2": 0.367, "CCSD(T)": 0.362, "ZBL": 0.768, "Kr–C": 0.453, "Molière": 0.483}, {"distance_Å": 2.8, "r²SCAN": 0.198, "LDA": 0.076, "PBE0": 0.214, "ωB97M-V": 0.252, "Hartree–Fock": 0.337, "MP2": 0.226, "CCSD(T)": 0.221, "ZBL": 0.49, "Kr–C": 0.248, "Molière": 0.254}, {"distance_Å": 3.0, "r²SCAN": 0.122, "LDA": 0.018, "PBE0": 0.134, "ωB97M-V": 0.169, "Hartree–Fock": 0.242, "MP2": 0.148, "CCSD(T)": 0.143, "ZBL": 0.317, "Kr–C": 0.137, "Molière": 0.135}, {"distance_Å": 3.25, "r²SCAN": 0.069, "LDA": -0.018, "PBE0": 0.077, "ωB97M-V": 0.108, "Hartree–Fock": 0.169, "MP2": 0.091, "CCSD(T)": 0.087, "ZBL": 0.186, "Kr–C": 0.066, "Molière": 0.061}, {"distance_Å": 3.5, "r²SCAN": 0.038, "LDA": -0.034, "PBE0": 0.044, "ωB97M-V": 0.072, "Hartree–Fock": 0.12, "MP2": 0.055, "CCSD(T)": 0.052, "ZBL": 0.111, "Kr–C": 0.032, "Molière": 0.028}], "closest_approach": {"about": "The turning point of a head-on collision with that energy in the centre-of-mass frame, by interpolating each method's energies.", "values": [{"energy_eV": 1, "distance_Å": {"r²SCAN": 2.257, "LDA": 2.187, "PBE0": 2.263, "ωB97M-V": 2.279, "Hartree–Fock": 2.327, "MP2": 2.26, "CCSD(T)": 2.26, "ZBL": 2.486, "Kr–C": 2.339, "Molière": 2.375}, "formulas'_errors_in_%_of_r²SCAN's_distance": {"ZBL": 10.2, "Kr–C": 3.6, "Molière": 5.2}, "of_the_methods_but_Hartree–Fock": {"spread_in_%_of_r²SCAN's_distance": 4.1, "against_ZBL": "all stop the atoms closer together"}}, {"energy_eV": 3, "distance_Å": {"r²SCAN": 1.94, "LDA": 1.901, "PBE0": 1.941, "ωB97M-V": 1.947, "Hartree–Fock": 1.974, "MP2": 1.938, "CCSD(T)": 1.94, "ZBL": 2.04, "Kr–C": 1.984, "Molière": 2.041}, "formulas'_errors_in_%_of_r²SCAN's_distance": {"ZBL": 5.1, "Kr–C": 2.2, "Molière": 5.2}, "of_the_methods_but_Hartree–Fock": {"spread_in_%_of_r²SCAN's_distance": 2.3, "against_ZBL": "all stop the atoms closer together"}}, {"energy_eV": 10, "distance_Å": {"r²SCAN": 1.602, "LDA": 1.58, "PBE0": 1.6, "ωB97M-V": 1.603, "Hartree–Fock": 1.621, "MP2": 1.601, "CCSD(T)": 1.602, "ZBL": 1.61, "Kr–C": 1.608, "Molière": 1.684}, "formulas'_errors_in_%_of_r²SCAN's_distance": {"ZBL": 0.5, "Kr–C": 0.4, "Molière": 5.1}, "of_the_methods_but_Hartree–Fock": {"spread_in_%_of_r²SCAN's_distance": 1.5, "against_ZBL": "all stop the atoms closer together"}}, {"energy_eV": 30, "distance_Å": {"r²SCAN": 1.278, "LDA": 1.265, "PBE0": 1.277, "ωB97M-V": 1.279, "Hartree–Fock": 1.29, "MP2": 1.279, "CCSD(T)": 1.279, "ZBL": 1.268, "Kr–C": 1.284, "Molière": 1.37}, "formulas'_errors_in_%_of_r²SCAN's_distance": {"ZBL": -0.8, "Kr–C": 0.4, "Molière": 7.1}, "of_the_methods_but_Hartree–Fock": {"spread_in_%_of_r²SCAN's_distance": 1.1, "against_ZBL": "they disagree on the sign"}}, {"energy_eV": 100, "distance_Å": {"r²SCAN": 0.929, "LDA": 0.924, "PBE0": 0.929, "ωB97M-V": 0.93, "Hartree–Fock": 0.933, "MP2": 0.929, "CCSD(T)": 0.929, "ZBL": 0.943, "Kr–C": 0.959, "Molière": 1.042}, "formulas'_errors_in_%_of_r²SCAN's_distance": {"ZBL": 1.5, "Kr–C": 3.2, "Molière": 12.1}, "of_the_methods_but_Hartree–Fock": {"spread_in_%_of_r²SCAN's_distance": 0.6, "against_ZBL": "all stop the atoms closer together"}}, {"energy_eV": 300, "distance_Å": {"r²SCAN": 0.693, "LDA": 0.691, "PBE0": 0.693, "ωB97M-V": 0.693, "Hartree–Fock": 0.694, "MP2": 0.693, "CCSD(T)": 0.693, "ZBL": 0.69, "Kr–C": 0.703, "Molière": 0.764}, "formulas'_errors_in_%_of_r²SCAN's_distance": {"ZBL": -0.4, "Kr–C": 1.5, "Molière": 10.3}, "of_the_methods_but_Hartree–Fock": {"spread_in_%_of_r²SCAN's_distance": 0.4, "against_ZBL": "all stop the atoms farther apart"}}, {"energy_eV": 1000, "distance_Å": {"r²SCAN": 0.4671, "LDA": 0.466, "PBE0": 0.4669, "ωB97M-V": 0.4672, "Hartree–Fock": 0.4678, "MP2": 0.4672, "CCSD(T)": 0.4672, "ZBL": 0.4634, "Kr–C": 0.4724, "Molière": 0.4978}, "formulas'_errors_in_%_of_r²SCAN's_distance": {"ZBL": -0.8, "Kr–C": 1.1, "Molière": 6.6}, "of_the_methods_but_Hartree–Fock": {"spread_in_%_of_r²SCAN's_distance": 0.3, "against_ZBL": "all stop the atoms farther apart"}}, {"energy_eV": 3000, "distance_Å": {"r²SCAN": 0.3059, "LDA": 0.3055, "PBE0": 0.3058, "ωB97M-V": 0.3059, "Hartree–Fock": 0.3062, "MP2": 0.3059, "CCSD(T)": 0.3059, "ZBL": 0.3029, "Kr–C": 0.3067, "Molière": 0.3087}, "formulas'_errors_in_%_of_r²SCAN's_distance": {"ZBL": -1.0, "Kr–C": 0.3, "Molière": 0.9}, "of_the_methods_but_Hartree–Fock": {"spread_in_%_of_r²SCAN's_distance": 0.2, "against_ZBL": "all stop the atoms farther apart"}}]}, "momentum_transfer_cross_section": {"about": "The classical scattering integral of 1 − cos θ over the impact area, at that energy in the centre-of-mass frame, by our own quadrature. A calculated curve counts only where it's positive, so the pair's attraction is left out. The nuclear stopping is the energy that the moving atom loses to one at rest, integrated over the impact area, and so is that area times half its loss in a head-on collision. It's for the elements' mean masses, and leaves out electronic stopping.", "values": [{"energy_eV": 100, "area_Å²": {"r²SCAN": 3.34, "LDA": 3.3, "PBE0": 3.34, "ωB97M-V": 3.34, "Hartree–Fock": 3.38, "MP2": 3.34, "CCSD(T)": 3.34, "ZBL": 3.37, "Kr–C": 3.49, "Molière": 4.07}, "formulas'_errors_in_%_of_r²SCAN's_area": {"ZBL": 0.8, "Kr–C": 4.3, "Molière": 21.6}, "nuclear_stopping": {"Na on Kr": {"energy_in_the_laboratory_eV": 127, "eV_Å²": {"r²SCAN": 144.0, "ZBL": 145.0}}, "Kr on Na": {"energy_in_the_laboratory_eV": 465, "eV_Å²": {"r²SCAN": 525.0, "ZBL": 529.0}}}}, {"energy_eV": 300, "area_Å²": {"r²SCAN": 1.85, "LDA": 1.83, "PBE0": 1.84, "ωB97M-V": 1.85, "Hartree–Fock": 1.85, "MP2": 1.85, "CCSD(T)": 1.84, "ZBL": 1.87, "Kr–C": 1.94, "Molière": 2.31}, "formulas'_errors_in_%_of_r²SCAN's_area": {"ZBL": 1.4, "Kr–C": 5.2, "Molière": 24.9}, "nuclear_stopping": {"Na on Kr": {"energy_in_the_laboratory_eV": 382, "eV_Å²": {"r²SCAN": 238.0, "ZBL": 242.0}}, "Kr on Na": {"energy_in_the_laboratory_eV": 1394, "eV_Å²": {"r²SCAN": 869.0, "ZBL": 881.0}}}}, {"energy_eV": 1000, "area_Å²": {"r²SCAN": 0.906, "LDA": 0.901, "PBE0": 0.905, "ωB97M-V": 0.906, "Hartree–Fock": 0.91, "MP2": 0.906, "CCSD(T)": 0.907, "ZBL": 0.886, "Kr–C": 0.922, "Molière": 1.06}, "formulas'_errors_in_%_of_r²SCAN's_area": {"ZBL": -2.2, "Kr–C": 1.7, "Molière": 17.0}, "nuclear_stopping": {"Na on Kr": {"energy_in_the_laboratory_eV": 1274, "eV_Å²": {"r²SCAN": 390.0, "ZBL": 382.0}}, "Kr on Na": {"energy_in_the_laboratory_eV": 4645, "eV_Å²": {"r²SCAN": 1420.0, "ZBL": 1390.0}}}}, {"energy_eV": 3000, "area_Å²": {"r²SCAN": 0.408, "LDA": 0.406, "PBE0": 0.408, "ωB97M-V": 0.408, "Hartree–Fock": 0.409, "MP2": 0.408, "CCSD(T)": 0.408, "ZBL": 0.402, "Kr–C": 0.415, "Molière": 0.442}, "formulas'_errors_in_%_of_r²SCAN's_area": {"ZBL": -1.5, "Kr–C": 1.9, "Molière": 8.3}, "nuclear_stopping": {"Na on Kr": {"energy_in_the_laboratory_eV": 3823, "eV_Å²": {"r²SCAN": 527.0, "ZBL": 519.0}}, "Kr on Na": {"energy_in_the_laboratory_eV": 13935, "eV_Å²": {"r²SCAN": 1920.0, "ZBL": 1890.0}}}}]}, "electronic_states": {"about": "In r²SCAN. The screening is the energy as a share of the bare nuclei's repulsion. The spin is the excess of electrons with one spin over those with the other, or 2S. Where S² is well over S(S + 1), the determinant mixes several spin states, and its spin needn't be the true ground state's. Other methods' spins are given where their lowest configuration's differs. A dipole is positive if the second atom's end is. The next configuration's energy is over the lowest's, and is given only where one that was run lies within 1 eV. It has to differ in its numbers of σ, π, δ or φ electrons, or of doubly filled orbitals.", "values": [{"distance_Å": 0.2, "screening": 0.267, "electrons": "21 σ, 20 π, 6 δ", "spin": 3, "S²": 3.75, "highest_filled_level_eV": -4.63, "dipole_D": -0.44, "starts_tried": 14}, {"distance_Å": 0.25, "screening": 0.21, "electrons": "21 σ, 20 π, 6 δ", "spin": 3, "S²": 3.75, "highest_filled_level_eV": -4.09, "dipole_D": -0.21, "next_configuration_eV": 0.97, "starts_tried": 17}, {"distance_Å": 0.3, "screening": 0.165, "electrons": "21 σ, 20 π, 6 δ", "spin": 3, "S²": 3.75, "highest_filled_level_eV": -2.99, "dipole_D": 0.47, "spin_in_other_methods": {"LDA": 1, "ωB97M-V": 1, "MP2": 1, "CCSD(T)": 1}, "next_configuration_eV": 0.19, "starts_tried": 19}, {"distance_Å": 0.35, "screening": 0.131, "electrons": "22 σ, 20 π, 5 δ", "spin": 1, "S²": 0.75, "highest_filled_level_eV": -3.91, "dipole_D": 2.35, "next_configuration_eV": 0.99, "starts_tried": 17}, {"distance_Å": 0.4, "screening": 0.106, "electrons": "22 σ, 20 π, 5 δ", "spin": 1, "S²": 0.75, "highest_filled_level_eV": -3.32, "dipole_D": 2.79, "starts_tried": 15}, {"distance_Å": 0.45, "screening": 0.0872, "electrons": "22 σ, 20 π, 5 δ", "spin": 1, "S²": 0.75, "highest_filled_level_eV": -2.96, "dipole_D": 3.12, "starts_tried": 12}, {"distance_Å": 0.5, "screening": 0.0729, "electrons": "22 σ, 20 π, 5 δ", "spin": 1, "S²": 0.75, "highest_filled_level_eV": -2.6, "dipole_D": 3.21, "starts_tried": 10}, {"distance_Å": 0.6, "screening": 0.0515, "electrons": "22 σ, 20 π, 5 δ", "spin": 1, "S²": 0.76, "highest_filled_level_eV": -1.57, "dipole_D": 2.24, "next_configuration_eV": 0.74, "starts_tried": 8}, {"distance_Å": 0.7, "screening": 0.0355, "electrons": "23 σ, 20 π, 4 δ", "spin": 1, "S²": 0.76, "highest_filled_level_eV": -2.21, "dipole_D": 1.99, "next_configuration_eV": 0.27, "starts_tried": 8}, {"distance_Å": 0.8, "screening": 0.0247, "electrons": "23 σ, 20 π, 4 δ", "spin": 1, "S²": 0.76, "highest_filled_level_eV": -2.43, "dipole_D": 2.53, "next_configuration_eV": 0.75, "starts_tried": 8}, {"distance_Å": 0.9, "screening": 0.0178, "electrons": "23 σ, 20 π, 4 δ", "spin": 1, "S²": 0.76, "highest_filled_level_eV": -2.52, "dipole_D": 2.52, "next_configuration_eV": 0.95, "starts_tried": 8}, {"distance_Å": 1.0, "screening": 0.0134, "electrons": "23 σ, 20 π, 4 δ", "spin": 1, "S²": 0.76, "highest_filled_level_eV": -2.58, "dipole_D": 2.4, "starts_tried": 8}, {"distance_Å": 1.1, "screening": 0.0104, "electrons": "23 σ, 20 π, 4 δ", "spin": 1, "S²": 0.75, "highest_filled_level_eV": -2.66, "dipole_D": 2.21, "starts_tried": 6}, {"distance_Å": 1.2, "screening": 0.00814, "electrons": "23 σ, 20 π, 4 δ", "spin": 1, "S²": 0.75, "highest_filled_level_eV": -2.73, "dipole_D": 2.03, "starts_tried": 6}, {"distance_Å": 1.3, "screening": 0.00638, "electrons": "23 σ, 20 π, 4 δ", "spin": 1, "S²": 0.75, "highest_filled_level_eV": -2.78, "dipole_D": 2.0, "starts_tried": 6}, {"distance_Å": 1.4, "screening": 0.00493, "electrons": "23 σ, 20 π, 4 δ", "spin": 1, "S²": 0.75, "highest_filled_level_eV": -2.77, "dipole_D": 2.13, "starts_tried": 6}, {"distance_Å": 1.5, "screening": 0.00376, "electrons": "23 σ, 20 π, 4 δ", "spin": 1, "S²": 0.75, "highest_filled_level_eV": -2.74, "dipole_D": 2.34, "starts_tried": 6}, {"distance_Å": 1.6, "screening": 0.00283, "electrons": "23 σ, 20 π, 4 δ", "spin": 1, "S²": 0.75, "highest_filled_level_eV": -2.71, "dipole_D": 2.55, "starts_tried": 6}, {"distance_Å": 1.8, "screening": 0.00156, "electrons": "23 σ, 20 π, 4 δ", "spin": 1, "S²": 0.75, "highest_filled_level_eV": -2.65, "dipole_D": 2.88, "starts_tried": 6}, {"distance_Å": 2.0, "screening": 0.000852, "electrons": "23 σ, 20 π, 4 δ", "spin": 1, "S²": 0.75, "highest_filled_level_eV": -2.63, "dipole_D": 3.03, "starts_tried": 6}, {"distance_Å": 2.2, "screening": 0.000467, "electrons": "23 σ, 20 π, 4 δ", "spin": 1, "S²": 0.75, "highest_filled_level_eV": -2.64, "dipole_D": 3.03, "starts_tried": 6}, {"distance_Å": 2.4, "screening": 0.000263, "electrons": "23 σ, 20 π, 4 δ", "spin": 1, "S²": 0.75, "highest_filled_level_eV": -2.68, "dipole_D": 2.88, "starts_tried": 6}, {"distance_Å": 2.6, "screening": 0.000155, "electrons": "23 σ, 20 π, 4 δ", "spin": 1, "S²": 0.75, "highest_filled_level_eV": -2.73, "dipole_D": 2.61, "starts_tried": 6}, {"distance_Å": 2.8, "screening": 9.74e-05, "electrons": "23 σ, 20 π, 4 δ", "spin": 1, "S²": 0.75, "highest_filled_level_eV": -2.79, "dipole_D": 2.27, "starts_tried": 6}, {"distance_Å": 3.0, "screening": 6.44e-05, "electrons": "23 σ, 20 π, 4 δ", "spin": 1, "S²": 0.75, "highest_filled_level_eV": -2.85, "dipole_D": 1.91, "starts_tried": 6}, {"distance_Å": 3.25, "screening": 3.95e-05, "electrons": "23 σ, 20 π, 4 δ", "spin": 1, "S²": 0.75, "highest_filled_level_eV": -2.92, "dipole_D": 1.45, "starts_tried": 6}, {"distance_Å": 3.5, "screening": 2.32e-05, "electrons": "23 σ, 20 π, 4 δ", "spin": 1, "S²": 0.75, "highest_filled_level_eV": -2.98, "dipole_D": 1.03, "starts_tried": 6}]}, "convergence_with_the_basis": [{"distance_Å": 0.3, "r²SCAN_eV": {"double_zeta": 3171.9, "triple_zeta": 3144.3, "quadruple_zeta": 3142.4}, "triple_over_quadruple_in_%": 0.1}, {"distance_Å": 0.7, "r²SCAN_eV": {"double_zeta": 290.6, "triple_zeta": 289.2, "quadruple_zeta": 289.0}, "triple_over_quadruple_in_%": 0.1}, {"distance_Å": 1.3, "r²SCAN_eV": {"double_zeta": 28.11, "triple_zeta": 27.96, "quadruple_zeta": 27.93}, "triple_over_quadruple_in_%": 0.1}, {"distance_Å": 2.0, "r²SCAN_eV": {"double_zeta": 2.441, "triple_zeta": 2.431, "quadruple_zeta": 2.425}, "triple_over_quadruple_in_%": 0.2}], "against_VASP": {"about": "How close VASP's PAW files can come. These are other runs than those above: r²SCAN without spin and with Fermi smearing of 0.3 eV, for the pair and its atoms, so that both codes treat spin and occupations alike. The values are free energies. VASP had its PBE-made files, a cubic box of 11 Å and the stated cutoff. Its error is against PySCF with all electrons, and includes those of its frozen cores, its overlapping spheres, its cutoff and its box, and that of PySCF's basis. The box's reached 3.5% in tests with Cs, at 3 eV. VASP's error is given as a percentage only where the all-electron repulsion is over 3 eV. A null is a run that didn't converge or finish, as VASP's may not where its spheres overlap far.", "values": [{"distance_Å": 0.8, "all_electrons_eV": 176.0, "VASP_eV": {"Na and Kr at 400 eV": 86.49, "Na_pv and Kr at 400 eV": 173.1, "Na_sv_GW and Kr_GW at 900 eV": 167.0}, "error_in_%": {"Na and Kr at 400 eV": -50.9, "Na_pv and Kr at 400 eV": -1.6, "Na_sv_GW and Kr_GW at 900 eV": -5.1}}, {"distance_Å": 0.9, "all_electrons_eV": 112.8, "VASP_eV": {"Na and Kr at 400 eV": 73.38, "Na_pv and Kr at 400 eV": 120.6, "Na_sv_GW and Kr_GW at 900 eV": 106.4}, "error_in_%": {"Na and Kr at 400 eV": -35.0, "Na_pv and Kr at 400 eV": 6.9, "Na_sv_GW and Kr_GW at 900 eV": -5.7}}, {"distance_Å": 1.0, "all_electrons_eV": 76.18, "VASP_eV": {"Na and Kr at 400 eV": 61.46, "Na_pv and Kr at 400 eV": 85.0, "Na_sv_GW and Kr_GW at 900 eV": 71.27}, "error_in_%": {"Na and Kr at 400 eV": -19.3, "Na_pv and Kr at 400 eV": 11.6, "Na_sv_GW and Kr_GW at 900 eV": -6.4}}, {"distance_Å": 1.1, "all_electrons_eV": 53.62, "VASP_eV": {"Na and Kr at 400 eV": 49.56, "Na_pv and Kr at 400 eV": 60.16, "Na_sv_GW and Kr_GW at 900 eV": 50.57}, "error_in_%": {"Na and Kr at 400 eV": -7.6, "Na_pv and Kr at 400 eV": 12.2, "Na_sv_GW and Kr_GW at 900 eV": -5.7}}, {"distance_Å": 1.2, "all_electrons_eV": 38.62, "VASP_eV": {"Na and Kr at 400 eV": 38.37, "Na_pv and Kr at 400 eV": 42.47, "Na_sv_GW and Kr_GW at 900 eV": 37.36}, "error_in_%": {"Na and Kr at 400 eV": -0.7, "Na_pv and Kr at 400 eV": 10.0, "Na_sv_GW and Kr_GW at 900 eV": -3.3}}, {"distance_Å": 1.3, "all_electrons_eV": 27.93, "VASP_eV": {"Na and Kr at 400 eV": 28.69, "Na_pv and Kr at 400 eV": 29.81, "Na_sv_GW and Kr_GW at 900 eV": 27.86}, "error_in_%": {"Na and Kr at 400 eV": 2.7, "Na_pv and Kr at 400 eV": 6.7, "Na_sv_GW and Kr_GW at 900 eV": -0.3}}, {"distance_Å": 1.4, "all_electrons_eV": 20.06, "VASP_eV": {"Na and Kr at 400 eV": 20.85, "Na_pv and Kr at 400 eV": 20.84, "Na_sv_GW and Kr_GW at 900 eV": 20.53}, "error_in_%": {"Na and Kr at 400 eV": 3.9, "Na_pv and Kr at 400 eV": 3.9, "Na_sv_GW and Kr_GW at 900 eV": 2.3}}, {"distance_Å": 1.5, "all_electrons_eV": 14.26, "VASP_eV": {"Na and Kr at 400 eV": 14.82, "Na_pv and Kr at 400 eV": 14.56, "Na_sv_GW and Kr_GW at 900 eV": 14.84}, "error_in_%": {"Na and Kr at 400 eV": 3.9, "Na_pv and Kr at 400 eV": 2.1, "Na_sv_GW and Kr_GW at 900 eV": 4.1}}, {"distance_Å": 1.6, "all_electrons_eV": 10.05, "VASP_eV": {"Na and Kr at 400 eV": 10.37, "Na_pv and Kr at 400 eV": 10.18, "Na_sv_GW and Kr_GW at 900 eV": 10.54}, "error_in_%": {"Na and Kr at 400 eV": 3.2, "Na_pv and Kr at 400 eV": 1.3, "Na_sv_GW and Kr_GW at 900 eV": 4.9}}, {"distance_Å": 1.8, "all_electrons_eV": 4.918, "VASP_eV": {"Na and Kr at 400 eV": 4.931, "Na_pv and Kr at 400 eV": 4.955, "Na_sv_GW and Kr_GW at 900 eV": 5.136}, "error_in_%": {"Na and Kr at 400 eV": 0.3, "Na_pv and Kr at 400 eV": 0.8, "Na_sv_GW and Kr_GW at 900 eV": 4.4}}, {"distance_Å": 2.0, "all_electrons_eV": 2.393, "VASP_eV": {"Na and Kr at 400 eV": 2.303, "Na_pv and Kr at 400 eV": 2.382, "Na_sv_GW and Kr_GW at 900 eV": 2.475}}]}, "run_times": ["a free atom's levels in PySCF, in r²SCAN and then Hartree–Fock, to choose its frozen core, 2 runs (1 atoms): 3 s each on 16 vCPUs (AMD EPYC, Intel Xeon).", "all-electron runs of a free atom in PySCF: a search of its configurations in r²SCAN, and then LDA, PBE0, ωB97M-V, Hartree–Fock, MP2 and CCSD(T), 2 runs (1 atoms): 14 to 20 s each on 16 vCPUs (AMD EPYC, Intel Xeon).", "all-electron runs of the pair at each distance in PySCF: a search of its configurations in r²SCAN, and then LDA, PBE0, ωB97M-V, Hartree–Fock, MP2 and CCSD(T) (2 atoms): 1,450 s on 32 vCPUs (AMD EPYC).", "a search of the pair's configurations, in all-electron Hartree–Fock in PySCF (2 atoms): 132 s on 16 vCPUs (AMD EPYC).", "all-electron r²SCAN single points without spin in PySCF, of the pair and its atoms (2 atoms): 71 s on 16 vCPUs (AMD EPYC)."]}